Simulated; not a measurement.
{"formula": "Ti6RhIr", "space_group": "Cmmm", "property": "Mössbauer parameters", "of": {"nucleus": "193Ir"}, "method": {"name": "r²SCAN", "program": "dft", "known_error": "These runs use the DFT code's usual PAW data, as the ground state did."}, "notes": ["The hyperfine field rests on the calculated magnetic order, leaves out its orbital and dipolar parts, which can be as large, and isn't given as a value. It has hardly been tested at this nucleus, and may be several times off.", "Spin–orbit coupling is left out, which can move the gradients at and beside Ir. In our tests it moved some heavy elements' by next to nothing, and Bi's in Bi₂Se₃ by over half.", "The gradients are those of the magnetic state, whose order, uneven filling of the orbitals or slight distortion can give a site a gradient or an asymmetry that the structure's symmetry forbids.", "The remaining notes are on the crystal's structure and ground state.", "r²SCAN can give a metal moments that are too large, or that the real one lacks, and can choose the wrong order."], "values": {"sites": {"Ir": {"isomer_shift_mm_per_s": 1.6, "quadrupole_splitting_mm_per_s": 4.01, "Vzz_1e21_V_per_m2": 26.0, "asymmetry": 0.02, "Vzz_axis": "along a", "contact_hyperfine_field_T": null}}}, "structure": {"cell": {"a": 6.234, "b": 9.043, "c": 4.448}, "sites": [["Ti", "4e", 0.25, 0.25, 0], ["Ti", "4h", 0.2504, 0, 0.5], ["Ti", "4j", 0, 0.2514, 0.5], ["Rh", "2a", 0, 0, 0], ["Ir", "2b", 0.5, 0, 0]], "relaxed_in": "r²SCAN", "starting_structure": "a calculated one from the Alexandria database"}, "ground_state": {"method": "r²SCAN", "program": "dft", "energy_above_hull_meV_per_atom": 49, "magnetic_order": "antiferromagnetic"}, "notes_on_the_results": {"notes": ["The parameters are for atoms at rest. Velocities are for the γ ray of 73 keV. The splitting has the sign of eQVzz, for the ground level's tabulated quadrupole moment Q of +751 mb (Stone, IAEA, INDC(NDS)-0833, 2021).", "At Ir the calculation gives a contact hyperfine field of zero.", "By Löwdin's projections in the DFT code, Ir's d orbitals hold 7.98 electrons, and dxy + dx²−y² − (dxz + dyz)/2 − dz² is +0.02, with z along the axis of Vzz. These counts move charge from anions to cations, so they compare only between sites with like neighbours, and to about 0.03 electron. A positive imbalance makes Vzz more positive, but uneven p orbitals, which aren't counted, often outweigh it.", "The isomer shift is against Ir metal, from the density at the nucleus by a straight line that is fitted to the measured shifts of 7 sites. So few sites make the known error itself unsure, and five of them are complex ions, which we calculated in salts of our own choice."]}, "run_times": {"this_property": ["r²SCAN single point with electric field gradients (8 atoms, 3,042 k-points, spin-polarised): 1.7 min on 16 vCPUs (Intel Xeon).", "r²SCAN single point with electric field gradients on a coarser k-mesh as a check (8 atoms, 1,400 k-points, spin-polarised): 6.7 min on 4 vCPUs (Intel Xeon).", "r²SCAN single point (8 atoms, 720 k-points, spin-polarised): 50 s on 16 vCPUs (AMD EPYC).", "Together these used 67 vCPU-minutes."]}}